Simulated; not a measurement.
{"formula": "PtSe", "space_group": "P4_2/mmc", "property": "surface energy and band edges", "of": {"face": "(1 0 0)", "termination": "half a plane of PtSe2, with Pt at 1.83 Å beneath it as cut"}, "method": {"name": "r²SCAN on a slab, with HSE06 for the band edges that are marked so", "program": "dft", "known_error": "In our tests on ten faces, ionisation energies were on average 0.4 eV off in HSE06 and 0.8 in r²SCAN, and up to 1.1 and 1.7 too low (MgO), and seven faces' affinities 0.3 and 0.4 eV off on average, and up to 0.9 and 1.2; the surface energy is untested."}, "notes": ["The band edges given are the crystal's own.", "The surface stress is rough: in our test on one face of a metal, it went from 0.8 to 1.9 N/m with the mesh and the thickness.", "The cut leaves half of one plane on each side, and a face that ends in a whole plane can have very different values.", "The cut breaks 8.5 Pt–Se (2.44 Å) bonds per nm², for the two new faces together.", "The slab is bare and stoichiometric. A learned potential (PET-OMat) chose its cut and starting positions, from which r²SCAN relaxed it, with its middle held. A reconstruction may have been missed.", "The remaining notes are on the crystal's structure and ground state.", "The ground state's two gaps alone don't show whether spin–orbit coupling has inverted the bands."], "caution": "Some of these results are doubtful; see the notes after them.", "values": {"surface_energy_J_per_m2": 0.87, "ionisation_energy_eV": 5.79, "electron_affinity_eV": 5.59, "ionisation_energy_hse06_eV": 6.22, "electron_affinity_hse06_eV": 5.29, "work_function_eV": 5.5, "gap_at_face_eV": 0.0, "tensile_surface_stress_averaged_over_directions_N_per_m": -0.4, "outer_atoms_move_out_from_slab_middle_A": {"Pt": -0.44, "Se": -0.18}}, "structure": {"cell": {"a": 3.669, "c": 6.432}, "sites": [["Pt", "2c", 0, 0.5, 0], ["Se", "2e", 0, 0, 0.25]], "relaxed_in": "r²SCAN", "starting_structure": "a calculated one, made by putting other elements into a structure from the Materials Project or the Crystallography Open Database and relaxing it with the learned potential PET-OMat", "slab": {"atoms": 48, "thickness_A": 22.0, "surface_cell": {"a": 3.67, "b": 12.86, "gamma": 90.0}}}, "ground_state": {"method": "r²SCAN", "program": "dft", "energy_above_hull_meV_per_atom": 17, "magnetic_order": "none"}, "notes_on_the_results": {"notes": ["The face has states of its own at the Fermi level. Moments or a larger reconstruction could open a gap and lower the energy.", "HSE06 was run on a mesh that is coarse for a slab with no gap, so its band edges are less sure.", "The values leave out spin–orbit coupling, which takes the crystal's gap from 0.20 to 0.29 eV, and can move both band edges. If it inverts the bands, the real face may have states that cross the gap.", "The remaining notes are on the crystal's structure and ground state.", "In r²SCAN, a gap as narrow as this crystal's is often half the real one, or less."]}, "run_times": {"this_property": ["The learned potential PET-OMat, first guess at the structure, which DFT may not use (4 atoms): 7 s on 4 vCPUs (Intel Xeon).", "The learned potential PET-OMat, screening and relaxations of candidate slabs, 3 runs (at most 128 atoms): from 34 s (1 face) to 3.2 min (12 faces) on 16 vCPUs, summing to 4.4 min.", "r²SCAN relaxation in a fixed cell, 8 runs (cell with vacuum): from 15 s (20 atoms, 18 k-points, 6 steps) to 2.1 min (72 atoms, 20 k-points, 3 steps) on 16 vCPUs (AMD EPYC), summing to 7.3 min.", "r²SCAN single point, 7 runs: from 9 s (4 atoms, 352 k-points) to 59 s (32 atoms, 12 k-points, cell with vacuum) on 4 vCPUs (AMD EPYC), summing to 3.1 min.", "r²SCAN single point, 12 runs: from 19 s (8 atoms, 1,296 k-points) to 3.8 min (72 atoms, 48 k-points, cell with vacuum) on 16 vCPUs (AMD EPYC), summing to 16 min.", "r²SCAN single point with band energies, 3 runs (cell with vacuum): from 38 s (28 atoms, 32 k-points, bands at 26 k-points) to 4.0 min (72 atoms, 48 k-points, bands at 14 k-points) on 16 vCPUs (AMD EPYC), summing to 6.7 min.", "r²SCAN single point with band energies (4 atoms, 216 k-points, bands at 1 k-point): 5 s on 4 vCPUs (AMD EPYC).", "HSE06 single point with band energies (4 atoms, 216 k-points, bands at 3 k-points): 18 s on 16 vCPUs (AMD EPYC).", "HSE06 single point, 3 runs: from 17 s (4 atoms, 216 k-points) to 48 min (32 atoms, 12 k-points, cell with vacuum) on 16 vCPUs (AMD EPYC), summing to 54 min.", "HSE06 single point (48 atoms, 9 k-points, cell with vacuum): 59 min on 32 vCPUs (AMD EPYC).", "Together these used 55 vCPU-hours.", "These runs were for 5 cuts of its faces together."]}}